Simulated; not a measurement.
{"formula": "Fr3Pb2F7", "space_group": "I4/mmm", "property": "relaxed structure and formation energy", "method": {"name": "r²SCAN", "program": "dft", "known_error": "On oxides and halides in our tests, it missed measured formation enthalpies by 0.07 eV per atom and volumes by 1% on average."}, "notes": ["A learned potential took the relaxation's first steps, and DFT finished it. No distortion of lower symmetry was looked for, except any that an order of spins or orbitals brings, so the crystal may be unstable against one.", "The values with spin–orbit coupling rest on a further run, with no atom moved. All the others leave it out. In our tests on four compounds of Pb, formation energies lay 0.12 eV per atom below measured enthalpies on average without the coupling, and 0.03 below with it.", "The hull is built from a list of measured and predicted phases of these elements, in the same method. Most of those were relaxed by a learned potential and then loosely by DFT, which in a few left the potential's cell as it was.", "A label such as Fr1 counts that element's sites, in the structure's order.", "The formation energy is relative to bcc Fr (a calculated form, as the solid has never been made), fcc Pb and F₂ molecules.", "Our list of phases has no other structure of this formula, so none was compared.", "Nearly all the compounds of Fr from which the hull is built are copies of like elements' compounds, so a missing competing phase is likelier than usual.", "Francium has no stable isotope, so this crystal is radioactive.", "Without spin–orbit coupling, the gap in r²SCAN of a halide of Tl or Pb is typically about 10% too narrow.", "With spin–orbit coupling a gap in r²SCAN is usually too narrow, so it needn't be nearer the real one than the gap without."], "values": {"formation_energy_eV_per_atom": -2.69, "energy_above_hull_meV_per_atom": 1, "band_gap_eV": 3.58, "gap_is_direct": true, "least_direct_gap_eV": 3.58, "density_g_per_cm3": 6.88, "volume_Å3_per_atom": 24.47, "magnetic_order": "none", "formation_energy_with_spin_orbit_eV_per_atom": -2.63, "band_gap_with_spin_orbit_eV": 2.67, "least_direct_gap_with_spin_orbit_eV": 2.67, "dimensions_of_bonding": 3, "is_polar": false, "nearest_neighbours_Å": {"Pb–F": 2.4, "Fr–F": 2.96}, "neighbours": {"Fr1": "12 F (4 at 3.43 and 8 at 3.44 Å) [FrF₁₂ cuboctahedron]", "Fr2": "9 F (1 at 2.96, 4 at 3.28 and 4 at 3.44 Å)", "Pb": "6 F (1 at 2.40, 4 at 2.43 and 1 at 2.46 Å) [PbF₆ octahedron]", "F1": "2 Pb at 2.46 Å (180° apart) and 4 Fr at 3.43 Å", "F2": "1 Pb at 2.40 Å and 5 Fr (1 at 2.96 and 4 at 3.44 Å)", "F3": "2 Pb at 2.43 Å (179° apart) and 4 Fr (2 at 3.28 and 2 at 3.44 Å)"}, "lowest_mixture_of_other_formulas": [{"formula": "FrPbF3", "space_group": "R3c", "share_of_atoms": 0.833, "formation_energy_eV_per_atom": -2.677, "structure_is_by_analogy": true}, {"formula": "FrF", "space_group": "Fm-3m", "share_of_atoms": 0.167, "formation_energy_eV_per_atom": -2.761, "structure_is_by_analogy": true}], "energy_above_that_mixture_meV_per_atom": 1}, "structure": {"cell": {"a": 4.851, "c": 24.954}, "sites": [["Fr", "2a", 0, 0, 0], ["Fr", "4e", 0, 0, 0.1866], ["Pb", "4e", 0, 0, 0.4015], ["F", "2b", 0, 0, 0.5], ["F", "4e", 0, 0, 0.3053], ["F", "8g", 0, 0.5, 0.0979]], "relaxed_in": "r²SCAN", "before_relaxation": {"source": "a guess, made by putting other elements into another crystal's structure, with its cell estimated from like compounds, by learned potentials and a fit to DFT's volumes", "space_group": "I4/mmm", "cell": {"a": 4.914, "c": 24.985}, "sites": [["Fr", "2a", 0, 0, 0], ["Fr", "4e", 0, 0, 0.1861], ["Pb", "4e", 0, 0, 0.3999], ["F", "2b", 0, 0, 0.5], ["F", "4e", 0, 0, 0.3029], ["F", "8g", 0, 0.5, 0.0995]]}}, "notes_on_the_results": {"notes": ["Through its 6 F, Pb shares corners with 5 Pb (Pb–F–Pb 179 to 180°). That count leaves out Fr.", "The relaxed crystal is itself among the listed phases, one built by analogy with a form of Cs₃Pb₂F₇.", "No moments survive from a start with parallel spins.", "The band gap is direct, at the zone-boundary point k = (0.5, 0.5, 0). Here k is in the reciprocal axes of the conventional cell."]}, "run_times": {"relaxation_and_ground_state": ["The learned potential PET-MAD, first guess at the structure, which DFT may not use (12 atoms): 12 s on 4 vCPUs (AMD EPYC).", "r²SCAN single point, 3 runs (12 atoms): from 5 s (25 k-points) to 23 s (49 k-points, spin-polarised) on 4 vCPUs (AMD EPYC), summing to 42 s.", "r²SCAN relaxation (12 atoms, 49 k-points, 9 steps): 61 s on 4 vCPUs (AMD EPYC).", "r²SCAN single point with band energies, 2 runs (12 atoms, 49 k-points): 12 s (bands at 13 k-points) and 23 s (bands at 49 k-points) on 4 vCPUs (AMD EPYC).", "r²SCAN+SOC single point with band energies, 2 runs (12 atoms, 25 k-points): 40 s (bands at 8 k-points) and 2.5 min (with a search for the band edges over many further k-points) on 16 vCPUs (Intel Xeon).", "Together these used 60 vCPU-minutes."]}}